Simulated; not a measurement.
{"formula": "Sb2O2(CO3)", "space_group": "Cm", "property": "Mössbauer parameters", "of": {"nucleus": "121Sb"}, "method": {"name": "r²SCAN+rVV10", "program": "dft", "known_error": "In our tests its isomer shifts missed 16 measured ones by 0.5 mm/s on average, and its quadrupole couplings missed 83 measured ones of various elements, three of them Sb's, by 10% in the median."}, "notes": ["The parameters are for atoms at rest. Velocities are for the γ ray of 37.13 keV. The coupling is eQVzz, for the ground level's tabulated quadrupole moment Q of −543 mb (Stone, IAEA, INDC(NDS)-0833, 2021).", "The isomer shift is against InSb, from the density at the nucleus by a straight line that is fitted to the measured shifts of 16 sites. In our tests that line put InSb itself at +0.47 mm/s, and not at zero. How well it ranks similar crystals hasn't been tested.", "Spin–orbit coupling is left out, which can move the gradients at and beside Sb. In our tests it moved some heavy elements' by next to nothing, and Bi's in Bi₂Se₃ by over half.", "The remaining notes are on the crystal's structure and ground state.", "The gap in r²SCAN+rVV10 is typically 20 to 30% too narrow, by our tests."], "values": {"sites": {"Sb": {"isomer_shift_mm_per_s": -4.79, "quadrupole_coupling_mm_per_s": 17.18, "Vzz_1e21_V_per_m2": -39.2, "asymmetry": 0.54, "Vzz_axis": "at 37° to its shortest bond (to O)"}}}, "structure": {"cell": {"a": 5.548, "b": 12.503, "c": 4.148, "beta": 128.42}, "sites": [["Sb", "4b", 0, 0.1573, 0], ["C", "2a", 0.4412, 0, 0.759], ["O", "2a", 0.7044, 0, 0.0999], ["O", "4b", 0.3082, 0.0911, 0.5891], ["O", "4b", 0.3671, 0.2503, 0.2397]], "relaxed_in": "r²SCAN+rVV10", "starting_structure": "a calculated one from the Alexandria database"}, "ground_state": {"method": "r²SCAN+rVV10", "program": "dft", "energy_above_hull_meV_per_atom": 57, "magnetic_order": "none"}, "notes_on_the_results": {"notes": ["By Löwdin's projections, Sb's valence shell holds 1.74 s and 1.79 p electrons, of which the p orbital along the axis of Vzz holds 0.79 electrons, and the two across it 0.50 each on average. These counts move charge from anions to cations, so they compare only between sites with like neighbours, and to about 0.03 electron. In our tests such counts followed large changes of a gradient, but not always those of about 10%. In a few test crystals an s electron was worth about −19 mm/s of shift, and a p electron +1."]}, "run_times": {"this_property": ["r²SCAN+rVV10 single point with electric field gradients (8 atoms, 320 k-points): 22 s on 4 vCPUs (AMD EPYC).", "r²SCAN+rVV10 single point (8 atoms, 320 k-points): 29 s on 4 vCPUs (AMD EPYC).", "Together these used 3.4 vCPU-minutes."]}}